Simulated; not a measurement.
{"formula": "CuPdP2O7", "space_group": "C2", "property": "magnetic ordering temperature, exchange couplings and magnons", "method": {"name": "r²SCAN+U (U = 3 eV on Cu) fit to collinear orders' energies, with a classical Monte Carlo", "program": "The DFT code and UppASD 6.0.2", "known_error": "Our tests had too few crystals with such spins to give its error."}, "notes": ["These values belong to the calculated collinear order, which may well not be the real one, and another order would have others.", "The couplings are from the energies of collinear orders, with the relaxed crystal held. 10 runs were made, in cells of up to 22 atoms. The k-meshes have 36 to 48 points.", "They are fitted to E = −Σ J e·e over pairs of unit vectors, so a positive J favours parallel spins. There are 5 couplings, out to 7.3 Å, which take in those of longer bonds. They have as many terms as there are energies, so nothing tests the fit.", "Without a U, this fit gave KCuF₃ five times its measured temperature, so with spins on Cu its temperatures may be far too high.", "The model leaves out anisotropy, which can hold a collinear order against a small gain.", "The Curie–Weiss temperature is much rougher than an ordering temperature, and can have the wrong sign where couplings compete.", "A coupling's neighbours are the number of such pairs that an atom of its first site has, on average.", "With the same couplings, quantum spins S would have mean-field and Curie–Weiss temperatures (S + 1)/S times as large as these classical ones.", "With a U the couplings and magnons may still be too strong. Classical spins order too low, which can hide that in the temperature.", "The remaining notes are on the crystal's structure and ground state.", "In our tests on ten oxides and oxychlorides of divalent Cu, the gap in r²SCAN with a U missed measured ones by 0.4 eV on average, and was from 1.0 too narrow to 0.4 too wide.", "r²SCAN+U can choose the wrong magnetic order, or give one to a crystal that really has none.", "Where Cu is beyond divalent, the gap and the moments can be false: r²SCAN with a U gave both to LaCuO₃, whose films are paramagnetic metals (Wang et al., arXiv:2504.07369, 2025)."], "caution": "Some of these results are doubtful; see the notes after them.", "structure": {"cell": {"a": 7.323, "b": 8.294, "c": 4.667, "beta": 111.88}, "sites": [["Cu", "2a", 0, 0, 0], ["Pd", "2a", 0, 0.3756, 0], ["P", "4c", 0.1834, 0.6813, 0.4181], ["O", "2b", 0, 0.6311, 0.5], ["O", "4c", 0.1396, 0.1819, 0.2677], ["O", "4c", 0.162, 0.8459, 0.2792], ["O", "4c", 0.2035, 0.546, 0.2124]], "relaxed_in": "r²SCAN+U (U = 3 eV on Cu)", "starting_structure": "a calculated one from the Open Quantum Materials Database"}, "values": {"neel_temperature_K": null, "mean_field_temperature_K": null, "curie_weiss_temperature_K": -49, "model_keeps_the_order": false, "magnon_bandwidth_meV": null, "mean_spins_with_what_they_induce_μB": {"Cu": 1.0}, "chief_couplings": [{"pair": "Cu–Cu", "distance_Å": 4.67, "neighbours": 2, "spins": "opposed", "J_meV": 0.0}, {"pair": "Cu–Cu", "distance_Å": 5.53, "neighbours": 4, "spins": "parallel", "J_meV": 0.0}, {"pair": "Cu–Cu", "distance_Å": 6.3, "neighbours": 4, "spins": "opposed", "J_meV": -3.11}, {"pair": "Cu–Cu", "distance_Å": 7.07, "neighbours": 2, "spins": "opposed", "J_meV": 0.0}, {"pair": "Cu–Cu", "distance_Å": 7.32, "neighbours": 2, "spins": "parallel", "J_meV": -0.07}]}, "ground_state": {"method": "r²SCAN+U", "program": "dft", "energy_above_hull_meV_per_atom": 36, "magnetic_order": "antiferromagnetic"}, "notes_on_the_results": {"notes": ["All of one atom's couplings add up to: Cu +12.3 meV. In such a sum each counts as positive where it favours this order. In the model, parallel spins lie 12 meV per spin above this order, with the structure held.", "Cooled in UppASD, the model ends in a spiral or canted state, 0.13 meV per spin below this order. That gain is 2.1% of the cooled state's energy. In that state the Cu–Cu pairs at 5.53 Å that are parallel in this order have a mean cosine of 0.00, and the Cu–Cu pairs at 7.32 Å that are parallel in this order have a mean cosine of −1.00.", "In a classical Monte Carlo (UppASD) the cooled state orders at 26 K, against 49 K in mean field. Since that state isn't the collinear order that was calculated, neither of its temperatures is given as a value.", "The remaining notes are on the crystal's structure and ground state.", "The crystal's relaxation moved far from the starting structure.", "The crystal lies 36 meV per atom above another structure of this formula, one built by analogy with a form of HgPdP₂O₇, in space group C2/c."]}, "run_times": {"this_property": ["r²SCAN+U single point, 6 runs (22 atoms, spin-polarised): from 30 s (45 k-points) to 49 s (40 k-points) on 4 vCPUs (AMD EPYC), summing to 4.2 min.", "r²SCAN+U single point, 4 runs (22 atoms, spin-polarised): from 16 s (40 k-points) to 27 s (48 k-points) on 16 vCPUs (AMD EPYC), summing to 86 s.", "UppASD, classical Heisenberg Monte Carlo temperature scan with the model's ground state (2 spins and 14 couplings per cell, supercells of some thousands of spins): 60 s on 16 vCPUs (AMD EPYC).", "Together these used 56 vCPU-minutes."]}}